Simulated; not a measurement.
{"formula": "Rb2NaVOF5", "space_group": "I4mm", "property": "lattice thermal conductivity", "of": {"temperature_K": 600}, "method": {"name": "the phonons' Boltzmann equation with three-phonon, four-phonon and isotope scattering but none by spins, and wave-like tunnelling between branches, on forces from r²SCAN+U", "program": "The DFT code, phono3py 4.13 and FourPhonon 1.3, with our own scripts for the force constants", "known_error": "In our tests near 300 K, some in PBEsol, crystals that were too anharmonic for this method or had imaginary modes came out at 0.3 to 4 times the measured value."}, "notes": ["The crystal is taken as perfectly ordered, and any mixing of its elements on one kind of site, as in a solid solution, would usually lower the conductivity, and greatly if their masses differ widely.", "The forces are those of the ferromagnetic state that was calculated, at 0 K. Heat that the spins carry is left out, and so is their scattering of phonons. That scattering would lower the lattice's part, above all where the spins are disordered. In our test at 300 K, MnF₂, MnO and MnTe, and NiO and Fe₂O₃ with a U, came out at 0.7 to 1.4 times their measured conductivities, but Cr₂O₃ at 3.4 times.", "An element's sites are numbered in the order in which the structure lists them.", "Wavevectors q are in the reciprocal axes of the conventional cell.", "The remaining notes are on the crystal's structure and ground state.", "In our tests on five chlorides and bromides, the gap in r²SCAN with a U was up to 1.5 eV too narrow. We have tested no fluoride, whose gap may be several eV too narrow.", "r²SCAN+U can choose the wrong magnetic order, or give one to a crystal that really has none.", "A U can give moments to a compound with one d electron that really has none, as it does the metal SrVO₃, and VO₂, whose ions really pair."], "caution": "Some of these results are doubtful; see the notes after them.", "values": {"conductivity_W_per_m_K": null}, "structure": {"cell": {"a": 5.979, "c": 8.342}, "sites": [["Rb", "4b", 0, 0.5, 0], ["Na", "2a", 0, 0, 0.2486], ["V", "2a", 0, 0, 0.7335], ["O", "2a", 0, 0, 0.5369], ["F", "2a", 0, 0, 0.9765], ["F", "8c", 0.229, 0.229, 0.7574]], "relaxed_in": "r²SCAN+U (U = 1 eV on V)", "starting_structure": "a calculated one from the Alexandria database"}, "ground_state": {"method": "r²SCAN+U", "program": "dft", "energy_above_hull_meV_per_atom": 0, "magnetic_order": "ferromagnetic", "kind_of_order_is_decided_in_this_method": false}, "notes_on_the_results": {"notes": ["The conductivity isn't settled, since at 600 K the calculated widths of its phonons are on average 12.0% of their frequencies, and we trust this perturbation theory only up to 8%. Without four-phonon scattering, whose calculated rates are unsure once they are so high, the mean width would be 6.0%. The fitted force constants give no imaginary phonon.", "The solution itself came to 1.05 W/(m K), as a mean over directions. That and the figures below may be far off, and count as no values. In our tests, crystals that were too anharmonic mostly came out at 0.4 to 0.9 times their measured conductivities, but CuI at 4 times. The force constants were fitted to the forces in 128 randomly displaced supercells, with Born charges found by perturbation theory with PBEsol+U, on the crystal as relaxed in that, with a U of 2.4 eV on V.", "By direction, the solution came to 1.06 W/(m K) in the plane of a and b, and 1.02 along c.", "The heat capacity is 2.66 MJ/(m³ K). In displacements as large as classical thermal motion's, the cubic forces are 26% of the harmonic ones. The strongest bonds set that figure, which says little of a loosely held atom. Over all the modes, most of which carry little heat, the phonons' widths are on average 12.0% of their frequencies, and would be 6.0% without four-phonon scattering. Four-phonon collisions make 26% of the scattering of those that carry the heat.", "Half of the heat is carried by phonons below 47 cm⁻¹, and nine tenths below 129, in a spectrum that reaches 965 and whose widest gap runs from 555 to 926. Half is carried by free paths of over 9.8 nm, in modes that hold 0.63% of the heat capacity. Half is carried by phonons that are faster than 2.4 km/s, and half by those that live longer than 3.5 ps. These medians follow whichever modes still carry the heat, so more scattering can raise them.", "By frequency, in steps of 50 cm⁻¹ from zero, the shares of the heat are 53, 34, 4, 0, 2, 1 and 2%, with 4% above 350. By branch, counted from the lowest at each wavevector, the first 6 carry 26, 27, 32, 0, 0 and 1%, and the other 24 together 12%.", "These are the 8 modes with the largest shares of the heat on this mesh of 810 wavevectors, each with its number of equivalent wavevectors, its frequency, speed and lifetime, and their joint share: branch 3 at q = (1/9, 0, 0), ×4, 29 cm⁻¹, 4.5 km/s, 9.6 ps, 5.6%; branch 3 at q = (1/9, 0, 1/5), ×8, 45 cm⁻¹, 4.2 km/s, 5.2 ps, 5.6%; branch 3 at q = (0, 0, 1/5), ×2, 36 cm⁻¹, 4.2 km/s, 10 ps, 3.7%; branch 3 at q = (1/9, 1/9, 0), ×4, 40 cm⁻¹, 4.2 km/s, 7.0 ps, 3.3%; branch 3 at q = (1/9, 1/9, 1/5), ×8, 52 cm⁻¹, 4.0 km/s, 3.8 ps, 3.1%; branch 2 at q = (1/9, 0, 1/5), ×8, 26 cm⁻¹, 2.5 km/s, 7.1 ps, 2.7%; branch 3 at q = (2/9, 1/9, 1/5), ×16, 68 cm⁻¹, 3.4 km/s, 2.1 ps, 2.1%; branch 2 at q = (1/9, 0, 0), ×4, 17 cm⁻¹, 2.7 km/s, 9.8 ps, 2.0%. The modes nearest Γ also stand for the longer waves that the mesh misses, so their shares, and those of the lowest frequencies, depend on the mesh. The four-phonon rates are sampled at random, so the lifetime and share of a mode that is scattered mostly that way can be far off.", "It would be 40% higher without four-phonon scattering, the same with one isotope of each element, and the same by relaxation times, which treat every collision as resisting the flow. Tunnelling between modes gives 27% of it, or 0.28 W/(m K), which is left out of the shares of the heat above. Our own correction for the longest sound waves, which phono3py's mesh samples poorly, gives 11% of the conductivity. In grains of 100 nm, whose walls scatter every phonon, it is 0.95 W/(m K), or 90% as much. That includes 0.28 W/(m K) of tunnelling, which was calculated again with the walls' scattering added to the modes' widths. Of the heat in those grains, tunnelling aside, half is carried below 50 cm⁻¹ and nine tenths below 145, and the lowest three branches carry 84%. With tunnelling, the conductivity within such a grain is 0.97 W/(m K) along a, 0.97 along b and 0.92 along c. Tunnelling isn't calculated again for the mean values without four-phonon scattering and with one isotope of each element, but is held at 0.28 W/(m K).", "By the fitted force constants, the lowest optical mode at Γ is 93 cm⁻¹, moving the atoms mostly perpendicular to c, with 91% of its kinetic energy on Rb; and the lowest mode of the waves that double the cell, at q = (1/2, 0, 1/2), is 66 cm⁻¹, moving the atoms mostly perpendicular to c, with 71% of its kinetic energy on Rb, 16% on F (14% on F2) and 11% on V. A mode can be low because its atoms are heavy, so these shares needn't show which atom is held most loosely.", "At 600 K its phonons are strongly damped. Heat then also shifts their frequencies, which is left out, and can change the value by a third or more.", "A separate calculation of its harmonic spectrum, by frozen waves, found no imaginary mode at its own wavevectors.", "The remaining notes are on the crystal's structure and ground state.", "The magnetic order is undecided, since the lowest states are too close to rank with confidence.", "The gap depends on the order: in r²SCAN+U and on the same k-points, another state, with opposed spins and no net moment, has a gap that is 0.10 eV wider."]}, "run_times": {"this_property": ["Drawing of randomly displaced supercells: 3 s on 4 vCPUs (AMD EPYC).", "r²SCAN+U single point, 84 runs (spin-polarised): from 12 s (50 atoms, 4 k-points) to 43 s (40 atoms, 2×2×2 k-mesh) on 16 vCPUs, summing to 30 min.", "r²SCAN+U single point, 48 runs (spin-polarised): from 21 s (30 atoms, 4 k-points) to 64 s (40 atoms, 4 k-points) on 4 vCPUs (Intel Xeon), summing to 32 min.", "PBEsol+U single point, 5 runs (10 atoms, spin-polarised): from 8 s (75 k-points, light settings) to 22 s (7×7×7 k-mesh) on 4 vCPUs (Intel Xeon), summing to 58 s.", "PBEsol+U search for the lowest filling of the orbitals, 2 runs (10 atoms, 16 k-points, spin-polarised, light settings): 5 s each on 4 vCPUs (Intel Xeon).", "PBEsol+U relaxation (10 atoms, 75 k-points, spin-polarised, 5 steps): 18 s on 4 vCPUs (Intel Xeon).", "PBEsol+U single point with band energies, 3 runs (10 atoms, 7×7×7 k-mesh, spin-polarised): from 27 s (bands at 15 k-points) to 40 s (bands at 60 k-points) on 4 vCPUs (Intel Xeon), summing to 99 s.", "PBEsol+U DFPT permittivity and Born charges with their ground state (10 atoms, 5×5×5 k-mesh, further k-points of its own for the field's response, spin-polarised): 25 s on 16 vCPUs (Intel Xeon).", "phono3py and FourPhonon, phonon Boltzmann transport with three-phonon scattering and randomly sampled four-phonon processes, after a fit of force constants to given forces (10 atoms, 810 three-phonon q-points): 2.4 min on 16 vCPUs (Intel Xeon).", "Together these used 11 vCPU-hours."]}}